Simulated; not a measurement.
{"formula": "Y3Pt7Si4", "space_group": "C2/m", "property": "Bader charges", "method": {"name": "r²SCAN, with Bader's analysis of the density", "program": "our DFT code", "known_error": "In our tests on over 100 crystals, our DFT code's and VASP's mean charges of an element differed by 0.01 e in the median, and by about 0.3 e at most, in perchlorates, where our DFT code's match a calculation with all the electrons."}, "notes": ["Sites are numbered by element in the order of the structure's list, and are given only where an element's atoms differ by 0.05 e or more.", "A Bader charge is not an oxidation state: in a salt it's usually smaller, and in an alloy it also counts how the atoms share the space.", "Our own script averages the atoms' charges, and gives any maximum of the density on a bond between two like atoms of a non-metal or metalloid to those atoms.", "Electrons between the atoms, as in an electride, count as an atom's unless the density has a maximum there.", "The values leave out spin–orbit coupling."], "values": {"mean_charges_e": {"Y": 1.81, "Pt": -1.19, "Si": 0.72}, "charges_of_unlike_sites_e": {"Pt1": -1.07, "Pt2": -1.22, "Pt3": -1.28, "Pt4": -1.13, "Si1": 0.6, "Si2": 0.84}, "mean_basin_volumes_Å3": {"Y": 13.7, "Pt": 21.3, "Si": 11.9}}, "structure": {"cell": {"a": 15.415, "b": 4.015, "c": 9.403, "beta": 125.14}, "sites": [["Y", "2a", 0, 0, 0], ["Y", "4i", 0.3285, 0, 0.3314], ["Pt", "2c", 0, 0, 0.5], ["Pt", "4i", 0.1693, 0, 0.4179], ["Pt", "4i", 0.3044, 0, 0.9557], ["Pt", "4i", 0.4921, 0, 0.7348], ["Si", "4i", 0.1108, 0, 0.8251], ["Si", "4i", 0.3315, 0, 0.7271]], "relaxed_in": "r²SCAN", "starting_structure": "a calculated one from the Alexandria database"}, "ground_state": {"method": "r²SCAN", "program": "our DFT code", "energy_above_hull_meV_per_atom": 14, "magnetic_order": "none"}, "run_times": {"this_property": ["Our DFT code, r²SCAN single point with Bader charges (14 atoms, 384 k-points): 24 s on 16 vCPUs (AMD EPYC)."]}}